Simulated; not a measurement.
{"subject": "A step of wet etching: the Si–Si bond of SiH(SiH₃)(OH)–SiH₃, attacked in water by HF₂⁻, with 3 further water molecules", "context": "The cluster is a free molecule that stands for one site of silicon, with no lattice to hold it. The etchant is met in buffered and dilute HF. Clusters and etchants are crossed systematically, so this needn't be a workable etch, and one step's rate isn't a film's etch rate.", "cluster_smiles": "O[SiH:1]([SiH3])[SiH3:2]", "etchant_smiles": "[F-:3].F", "numbered_atoms": "1 is the centre, 2 leaves it, and 3 or an atom like it attacks. Protons on N, O, S and halogens are free to move, so the names are of the starting forms.", "total_charge": -1, "method": {"search": "A learned potential (OrbMol-v2), with a correction for the solvent that we fitted to DFT, searched at random for the complexes, intermediates and saddles, with protons passing directly or by way of the other molecules. It kept only paths on which the named etchant breaks the named bond, though a water may bind the centre too, and which leave the cluster's other bonds whole. So an attack by another of the molecules, on another bond or on a capping group may be faster. Most of that search ran on a quicker network that we taught to copy the potential, which then refined the lowest. All structures are closed shells, so no path by way of radicals, or of the solid's own electrons and holes, was searched.", "structures_and_vibrations": "B3LYP-D4 in PySCF, in a C-PCM continuum of water with SMD's radii (but at least 2 Å for metals), then converged the lowest candidates, followed each saddle downhill to both its ends by relaxations in short steps, and gave the vibrations, by differences of its forces. Its basis is def2-SVP on H to F, and def2-TZVP on heavier atoms without the main groups' f functions, with diffuse functions on N, chalcogens and halogens. Every structure, vibration and energy here is from DFT or beyond. ", "energies": "Final energies are single points by PySCF, in the def2-TZVPD basis with density fitting, in SMD's continuum of water at 25 °C, with SMD18's radii for Br and I and at least 2 Å for each metal. Elements past Kr have def2's scalar-relativistic core potentials, and there is no other relativity, no spin–orbit coupling and no counterpoise correction. The second continuum is C-PCM, with 1.2 times the van der Waals radii (1.32 Å for H, and at least 2.4 Å for metals) and no surface tensions. The values in a vacuum are on the same structures. There most ions with two or more negative charges don't bind their last electrons, which only the basis holds in. CCSD(T) is a composite estimate of its basis limit in a vacuum, with ωB97M-V's solvation energy added: Hartree–Fock in quadruple zeta, MP2's correlation extrapolated from triple and quadruple zeta (both by PySCF), and Psi4's DLPNO-CCSD(T) less its local MP2 in triple zeta, with its normal cut-offs, but for a tight one on pairs and looser ones on triples. The bases are jun-cc-pV(n+d)Z for H, B to F and Al to Cl, cc-pwCVnZ for the d block, and aug-cc-pwCVnZ less its highest diffuse shell for the heavier p block, with core potentials from Cu on. The d block's outer cores and the heavier p block's d shells are correlated, and other cores are frozen. On 14 small reactions of ours, the local approximation was 0.014 eV (0.6% of their mean size) from canonical CCSD(T) on average, and at most 0.04 eV (3%), and bound every complex a little too weakly.", "charges_and_bond_orders": "Charges, Wiberg's bond orders (both in intrinsic atomic orbitals) and frontier levels are ωB97M-V's in SMD. Atoms are numbered by their lines in that point's own structure, and angles are in degrees.", "free_energies": "A free energy adds to each method's energy the zero-point and thermal terms of a rigid rotor and harmonic oscillator, with Grimme's free-rotor entropy for soft modes, at 1 mol/L. Each state is the lowest arrangement that was found for it, with no symmetry number or entropy of conformers, so values are for one bond. Changes of conformer and of hydrogen bonds, the moves of protons away from an intermediate's centre or within the reactants' and products' complexes, and a metal's uptake of water are all taken to be fast.", "barriers_and_rates": "The barrier is the largest rise in free energy along the path, from the separate reactants, their complex, or any intermediate that is reached before that rise's top. B3LYP-D4, with estimated thermal terms, judges which minima off the path are so reached. But where such a minimum seemed deep enough to raise the barrier, and its way in lay within about 30 kJ/mol of that top, ωB97M-V at 25 °C settles it for all methods. Every method's barrier is along the path that is lowest by ωB97M-V, which needn't be its own lowest. Rates are Eyring's, with no tunnelling or recrossing. The continuum is that of pure water at 25 °C at every temperature, which is a rough stand-in for a hot or concentrated bath, and its own entropy is counted in the energy. Bringing molecules together costs a gas's entropy here, so a barrier from the separate reactants probably grows too fast with temperature, by roughly 15 kJ/mol in 100 K, and these rates give no reliable activation energy."}, "known_errors": "These calculations missed their check against measurements, in every method. On 31 measured rates of molecules in water, ωB97M-V's barriers are 13 kJ/mol (17%) off on average, which is over a hundredfold in rate. It orders 49 of 53 clearly different pairs of molecules' rates rightly, but its differences are about as far off as the measured ones are large. Against 19 etch rates of Si, Ge and their compounds, each taken as one site's barrier, it's 27 kJ/mol (30%) off, and orders only 16 of 21 clear pairs rightly, so it doesn't predict selectivities. Its 22 activation energies are 30 kJ/mol (51%) too low on average. No molecule tested an oxidation, fluoride's attack on Si, or any bond of Si or Ge but Si–O, and nothing tested HfO₂, ZrO₂, a low-k film or any III–V compound but AlN. For Si–Si and Si–H bonds, ωB97M-V's barriers are 4 kJ/mol (5%) off on average against five etch rates of silicon, in baths with no oxidant. In our own tests, three new searches in place of the one, with an earlier and less thorough way of following them up, moved 102 barriers by 4 kJ/mol (6%) on average, 13 of them by over 10, and by at most 26. Converging and vibrating the structures again in a triple-zeta basis on every atom moved 21 smaller cases' barriers by 1.2 kJ/mol (1.4%) on average, and by at most 4. The forces leave out the grid's response. Adding it, on a finer grid, moved 34 structures' free energies by 0.3 kJ/mol on average (0.4% of a typical barrier), and by at most 3.", "separate_reactants": {"about": "The zero of every level is the cluster alone at 1 mol/L, and the etchant together with its waters at 1 mol/L, each in the continuum. The etchant's waters are arranged as in a further search, for forms with fewer hydrogen bonds, whose softer vibrations lower the free energy. ", "cluster": {"centre": "Si2", "centre's_charge": 0.7, "centre's_neighbours": [{"atoms": "Si2–Si4", "group": "SiH₃, which leaves", "length_ang": 2.355, "bond_order": 0.96, "charge": 0.35}, {"atoms": "Si2–O1", "group": "OH", "length_ang": 1.676, "bond_order": 0.74, "charge": -0.91, "hydrogen_bonds_accepted": 0, "angle_from_the_leaving_atom": 112}, {"atoms": "Si2–Si3", "group": "SiH₃", "length_ang": 2.355, "bond_order": 0.96, "charge": 0.35, "angle_from_the_leaving_atom": 110}, {"atoms": "Si2–H6", "group": "H", "length_ang": 1.486, "bond_order": 0.93, "charge": -0.14, "angle_from_the_leaving_atom": 109}], "highest_filled_eV": -9.28, "lowest_empty_eV": 0.769}, "etchant_with_its_waters": {"molecules": "HF₂⁻ + 3 H₂O", "highest_filled_eV": -11.33, "imaginary_modes_counted_as_real_per_cm": ["52i"]}}, "mechanism": "associative: the centre takes a new group, and the bond breaks afterwards", "lowest_path_found": [{"point": "the reactants' complex", "molecules": "Si₃H₈O + HF₂⁻ + 3 H₂O", "free_energy_at_25_C_kJ_per_mol": {"ωB97M-V": 29.3, "PBE0-D3(BJ)": 24.4, "r²SCAN-D4": 20.2, "LC-ωPBE-D3(BJ)": 31.7, "CCSD(T)": 33.1, "ωB97M-V in C-PCM": 26.6}, "energy_without_thermal_terms_by_ωB97M-V_kJ_per_mol": -37.3, "centre": "Si2", "centre's_charge": 0.69, "centre's_neighbours": [{"atoms": "Si2–Si4", "group": "SiH₃, which leaves", "length_ang": 2.354, "bond_order": 0.96, "charge": 0.35}, {"atoms": "Si2–O1", "group": "OH", "length_ang": 1.67, "bond_order": 0.74, "charge": -0.88, "hydrogen_bonds_accepted": 2, "angle_from_the_leaving_atom": 110}, {"atoms": "Si2–Si3", "group": "SiH₃", "length_ang": 2.354, "bond_order": 0.96, "charge": 0.35, "angle_from_the_leaving_atom": 110}, {"atoms": "Si2–H11", "group": "H", "length_ang": 1.487, "bond_order": 0.93, "charge": -0.14, "angle_from_the_leaving_atom": 110}]}, {"point": "saddle 1", "what": "Between the two ends of its descents, Si2–F5 forms, H18 moves from O9 to F6 and H24 moves from F5 to O9.", "unstable_mode_per_cm": "136i", "that_mode_mostly_changes": ["Si2–F5", "O9–H18", "F6–H18", "F5–H24"], "free_energy_at_25_C_kJ_per_mol": {"ωB97M-V": 64.2, "PBE0-D3(BJ)": 64.4, "r²SCAN-D4": 53.3, "LC-ωPBE-D3(BJ)": 71.7, "CCSD(T)": 79.2, "ωB97M-V in C-PCM": 57.9}, "energy_without_thermal_terms_by_ωB97M-V_kJ_per_mol": -8.4, "centre": "Si2", "centre's_charge": 0.79, "centre's_neighbours": [{"atoms": "Si2–Si4", "group": "SiH₃, which leaves", "length_ang": 2.391, "bond_order": 0.89, "charge": 0.26}, {"atoms": "Si2–O1", "group": "OH", "length_ang": 1.685, "bond_order": 0.71, "charge": -0.89, "hydrogen_bonds_accepted": 1, "angle_from_the_leaving_atom": 96}, {"atoms": "Si2–Si3", "group": "SiH₃", "length_ang": 2.346, "bond_order": 0.95, "charge": 0.35, "angle_from_the_leaving_atom": 103}, {"atoms": "Si2–F5", "group": "F", "length_ang": 2.17, "bond_order": 0.19, "charge": -0.69, "hydrogen_bonds_accepted": 1, "angle_from_the_leaving_atom": 179}, {"atoms": "Si2–H11", "group": "H", "length_ang": 1.489, "bond_order": 0.88, "charge": -0.18, "angle_from_the_leaving_atom": 99}], "other_changing_bonds": [{"atoms": "F5–H24", "length_ang": 1.459, "bond_order": 0.19}, {"atoms": "F6–H18", "length_ang": 1.151, "bond_order": 0.4}, {"atoms": "O9–H18", "length_ang": 1.198, "bond_order": 0.43}, {"atoms": "O9–H24", "length_ang": 1.028, "bond_order": 0.65}]}, {"point": "intermediate 1", "what": "an adduct", "molecules": "Si₃H₈OF⁻ + HF + 3 H₂O", "free_energy_at_25_C_kJ_per_mol": {"ωB97M-V": 42.4, "PBE0-D3(BJ)": 48.6, "r²SCAN-D4": 42.1, "LC-ωPBE-D3(BJ)": 48.1, "CCSD(T)": 55.2, "ωB97M-V in C-PCM": 33.9}, "energy_without_thermal_terms_by_ωB97M-V_kJ_per_mol": -30.7, "centre": "Si2", "centre's_charge": 0.73, "centre's_neighbours": [{"atoms": "Si2–Si4", "group": "SiH₃, which leaves", "length_ang": 2.357, "bond_order": 0.95, "charge": 0.32}, {"atoms": "Si2–O1", "group": "OH", "length_ang": 1.839, "bond_order": 0.48, "charge": -0.85, "hydrogen_bonds_accepted": 1, "angle_from_the_leaving_atom": 95}, {"atoms": "Si2–Si3", "group": "SiH₃", "length_ang": 2.347, "bond_order": 0.96, "charge": 0.36, "angle_from_the_leaving_atom": 118}, {"atoms": "Si2–F5", "group": "F", "length_ang": 1.886, "bond_order": 0.34, "charge": -0.66, "hydrogen_bonds_accepted": 1, "angle_from_the_leaving_atom": 87}, {"atoms": "Si2–H11", "group": "H", "length_ang": 1.485, "bond_order": 0.91, "charge": -0.17, "angle_from_the_leaving_atom": 121}]}, {"point": "saddle 2", "what": "Between the two ends of its descents, Si2–Si4 breaks.", "unstable_mode_per_cm": "62i", "that_mode_mostly_changes": ["Si2–Si4"], "free_energy_at_25_C_kJ_per_mol": {"ωB97M-V": 70.8, "PBE0-D3(BJ)": 71.6, "r²SCAN-D4": 65.7, "LC-ωPBE-D3(BJ)": 90.9, "CCSD(T)": 86.0, "ωB97M-V in C-PCM": 65.8}, "energy_without_thermal_terms_by_ωB97M-V_kJ_per_mol": -7.5, "centre": "Si2", "centre's_charge": 1.18, "centre's_neighbours": [{"atoms": "Si2–Si4", "group": "SiH₃, which leaves", "length_ang": 3.076, "bond_order": 0.27, "charge": -0.2}, {"atoms": "Si2–O1", "group": "OH", "length_ang": 1.658, "bond_order": 0.74, "charge": -0.9, "hydrogen_bonds_accepted": 1, "angle_from_the_leaving_atom": 93}, {"atoms": "Si2–Si3", "group": "SiH₃", "length_ang": 2.333, "bond_order": 0.95, "charge": 0.31, "angle_from_the_leaving_atom": 80}, {"atoms": "Si2–F5", "group": "F", "length_ang": 1.671, "bond_order": 0.53, "charge": -0.63, "hydrogen_bonds_accepted": 0, "angle_from_the_leaving_atom": 166}, {"atoms": "Si2–H11", "group": "H", "length_ang": 1.481, "bond_order": 0.86, "charge": -0.19, "angle_from_the_leaving_atom": 67}]}, {"point": "intermediate 2", "what": "an intermediate with the bond broken and a new group on the centre", "molecules": "Si₂H₅OF + SiH₃⁻ + HF + 3 H₂O", "free_energy_at_25_C_kJ_per_mol": {"ωB97M-V": 66.4, "PBE0-D3(BJ)": 71.0, "r²SCAN-D4": 62.6, "LC-ωPBE-D3(BJ)": 89.2, "CCSD(T)": 81.0, "ωB97M-V in C-PCM": 60.4}, "energy_without_thermal_terms_by_ωB97M-V_kJ_per_mol": -5.5, "centre": "Si2", "centre's_charge": 1.27, "centre's_neighbours": [{"atoms": "Si2–Si4", "group": "SiH₃, which leaves", "length_ang": 3.99, "bond_order": 0, "charge": -0.27}, {"atoms": "Si2–O1", "group": "OH", "length_ang": 1.64, "bond_order": 0.79, "charge": -0.91, "hydrogen_bonds_accepted": 1, "angle_from_the_leaving_atom": 85}, {"atoms": "Si2–Si3", "group": "SiH₃", "length_ang": 2.353, "bond_order": 0.94, "charge": 0.31, "angle_from_the_leaving_atom": 73}, {"atoms": "Si2–F5", "group": "F", "length_ang": 1.64, "bond_order": 0.59, "charge": -0.6, "hydrogen_bonds_accepted": 0, "angle_from_the_leaving_atom": 166}, {"atoms": "Si2–H11", "group": "H", "length_ang": 1.476, "bond_order": 0.89, "charge": -0.18, "angle_from_the_leaving_atom": 65}]}, {"point": "saddle 3", "what": "Between the two ends of its descents, H18 moves from F6 to O8 and H21 moves from O8 to Si4.", "unstable_mode_per_cm": "374i", "that_mode_mostly_changes": ["Si4–H21", "O8–H21", "F6–H18", "O8–H18"], "free_energy_at_25_C_kJ_per_mol": {"ωB97M-V": 69.5, "PBE0-D3(BJ)": 69.8, "r²SCAN-D4": 58.7, "LC-ωPBE-D3(BJ)": 86.7, "CCSD(T)": 86.7, "ωB97M-V in C-PCM": 64.5}, "energy_without_thermal_terms_by_ωB97M-V_kJ_per_mol": 5.3, "centre": "Si2", "centre's_charge": 1.27, "centre's_neighbours": [{"atoms": "Si2–Si4", "group": "SiH₃, which leaves", "length_ang": 3.986, "bond_order": 0, "charge": -0.16}, {"atoms": "Si2–O1", "group": "OH", "length_ang": 1.642, "bond_order": 0.79, "charge": -0.91, "hydrogen_bonds_accepted": 1, "angle_from_the_leaving_atom": 89}, {"atoms": "Si2–Si3", "group": "SiH₃", "length_ang": 2.352, "bond_order": 0.94, "charge": 0.31, "angle_from_the_leaving_atom": 73}, {"atoms": "Si2–F5", "group": "F", "length_ang": 1.639, "bond_order": 0.6, "charge": -0.6, "hydrogen_bonds_accepted": 0, "angle_from_the_leaving_atom": 161}, {"atoms": "Si2–H11", "group": "H", "length_ang": 1.475, "bond_order": 0.89, "charge": -0.18, "angle_from_the_leaving_atom": 62}], "other_changing_bonds": [{"atoms": "Si4–H21", "length_ang": 2.028, "bond_order": 0.37}, {"atoms": "F6–H18", "length_ang": 1.248, "bond_order": 0.32}, {"atoms": "O8–H18", "length_ang": 1.12, "bond_order": 0.52}, {"atoms": "O8–H21", "length_ang": 1.108, "bond_order": 0.54}]}, {"point": "the products' complex", "molecules": "Si₂H₅OF₂⁻ + SiH₄ + 3 H₂O", "free_energy_at_25_C_kJ_per_mol": {"ωB97M-V": -98.9, "PBE0-D3(BJ)": -66.3, "r²SCAN-D4": -86.9, "LC-ωPBE-D3(BJ)": -76.8, "CCSD(T)": -86.0, "ωB97M-V in C-PCM": -99.6}, "energy_without_thermal_terms_by_ωB97M-V_kJ_per_mol": -168.3, "centre": "Si2", "centre's_charge": 1.32, "centre's_neighbours": [{"atoms": "Si2–Si4", "group": "SiH₄, which leaves", "length_ang": 4.256, "bond_order": 0, "charge": 0.57}, {"atoms": "Si2–O1", "group": "OH", "length_ang": 1.68, "bond_order": 0.7, "charge": -0.88, "hydrogen_bonds_accepted": 1}, {"atoms": "Si2–Si3", "group": "SiH₃", "length_ang": 2.36, "bond_order": 0.9, "charge": 0.26}, {"atoms": "Si2–F5", "group": "F", "length_ang": 1.743, "bond_order": 0.45, "charge": -0.68, "hydrogen_bonds_accepted": 0}, {"atoms": "Si2–F6", "group": "F", "length_ang": 1.807, "bond_order": 0.4, "charge": -0.65, "hydrogen_bonds_accepted": 1}, {"atoms": "Si2–H11", "group": "H", "length_ang": 1.488, "bond_order": 0.85, "charge": -0.23}]}], "barrier": {"at_25_C_kJ_per_mol": {"ωB97M-V": 70.8, "PBE0-D3(BJ)": 71.6, "r²SCAN-D4": 65.7, "LC-ωPBE-D3(BJ)": 90.9, "CCSD(T)": 86.7, "ωB97M-V in C-PCM": 65.8}, "range_over_the_methods_kJ_per_mol": 25.2, "that_range_as_percent_of_ωB97M-V's_barrier": 36, "by_ωB97M-V_it_runs": "from the separate reactants to saddle 2", "its_parts_by_ωB97M-V_kJ_per_mol": {"energy_in_a_vacuum": -84.1, "the_continuum": 76.6, "zero_point_energy": 12.4, "thermal_enthalpy": -8.1, "minus_T_times_entropy": 74.1}, "the_same_rise_by_the_structures'_B3LYP-D4_kJ_per_mol": 94.0}, "rates": [{"celsius": 25, "barrier_by_ωB97M-V_kJ_per_mol": 70.8, "log10_of_the_rate_per_second_with_1_mol_per_L_of_etchant": {"ωB97M-V": 0.4, "PBE0-D3(BJ)": 0.2, "r²SCAN-D4": 1.3, "LC-ωPBE-D3(BJ)": -3.1, "CCSD(T)": -2.4, "ωB97M-V in C-PCM": 1.3}, "log10_of_the_dilute_rate_constant_from_the_separate_reactants_by_ωB97M-V_L_per_mol_s": 0.4}, {"celsius": 80, "barrier_by_ωB97M-V_kJ_per_mol": 83.5, "log10_of_the_rate_per_second_with_1_mol_per_L_of_etchant": {"ωB97M-V": 0.5, "PBE0-D3(BJ)": 0.4, "r²SCAN-D4": 1.3, "LC-ωPBE-D3(BJ)": -2.5, "CCSD(T)": -1.8, "ωB97M-V in C-PCM": 1.3}}], "another_path": {"mechanism": "associative: the centre takes a new group, and the bond breaks afterwards", "points": ["the reactants' complex", "saddle 1", "intermediate 1", {"point": "saddle 4", "what": "Between the two ends of its descents, Si2–Si4 breaks and H10 moves from O1 to Si4.", "unstable_mode_per_cm": "59i", "that_mode_mostly_changes": ["Si2–Si4", "Si4–H10"], "free_energy_at_25_C_kJ_per_mol": {"ωB97M-V": 79.0, "PBE0-D3(BJ)": 84.6, "r²SCAN-D4": 79.3, "LC-ωPBE-D3(BJ)": 102.4, "CCSD(T)": 87.4, "ωB97M-V in C-PCM": 69.0}, "energy_without_thermal_terms_by_ωB97M-V_kJ_per_mol": 13.4, "centre": "Si2", "centre's_charge": 1.25, "centre's_neighbours": [{"atoms": "Si2–Si4", "group": "SiH₃, which leaves", "length_ang": 3.575, "bond_order": 0.1, "charge": -0.27}, {"atoms": "Si2–O1", "group": "OH", "length_ang": 1.666, "bond_order": 0.7, "charge": -0.88, "hydrogen_bonds_accepted": 2, "angle_from_the_leaving_atom": 66}, {"atoms": "Si2–Si3", "group": "SiH₃", "length_ang": 2.346, "bond_order": 0.94, "charge": 0.32, "angle_from_the_leaving_atom": 75}, {"atoms": "Si2–F5", "group": "F", "length_ang": 1.636, "bond_order": 0.6, "charge": -0.59, "hydrogen_bonds_accepted": 0, "angle_from_the_leaving_atom": 167}, {"atoms": "Si2–H11", "group": "H", "length_ang": 1.481, "bond_order": 0.87, "charge": -0.18, "angle_from_the_leaving_atom": 84}], "other_changing_bonds": [{"atoms": "Si4–H10", "length_ang": 2.351, "bond_order": 0.14}]}, "the products' complex"], "barrier_at_25_C_kJ_per_mol": {"ωB97M-V": 79.0, "PBE0-D3(BJ)": 84.6, "r²SCAN-D4": 79.3, "LC-ωPBE-D3(BJ)": 102.4, "CCSD(T)": 87.4, "ωB97M-V in C-PCM": 69.0}}, "other_minima": [{"point": "intermediate 3", "what": "an adduct", "molecules": "Si₃H₉OF + F⁻ + 3 H₂O", "free_energy_at_25_C_kJ_per_mol": {"ωB97M-V": 28.4, "PBE0-D3(BJ)": 34.8, "r²SCAN-D4": 29.3, "LC-ωPBE-D3(BJ)": 35.4, "CCSD(T)": 38.8, "ωB97M-V in C-PCM": 27.1}, "energy_without_thermal_terms_by_ωB97M-V_kJ_per_mol": -48.6, "centre": "Si2", "centre's_charge": 0.73, "centre's_neighbours": [{"atoms": "Si2–Si4", "group": "SiH₃, which leaves", "length_ang": 2.347, "bond_order": 0.97, "charge": 0.36}, {"atoms": "Si2–O1", "group": "OH₂", "length_ang": 2.285, "bond_order": 0.22, "charge": -0.78, "hydrogen_bonds_accepted": 0, "angle_from_the_leaving_atom": 84}, {"atoms": "Si2–Si3", "group": "SiH₃", "length_ang": 2.344, "bond_order": 0.97, "charge": 0.37, "angle_from_the_leaving_atom": 118}, {"atoms": "Si2–F6", "group": "F", "length_ang": 1.702, "bond_order": 0.49, "charge": -0.65, "hydrogen_bonds_accepted": 0, "angle_from_the_leaving_atom": 100}, {"atoms": "Si2–H11", "group": "H", "length_ang": 1.48, "bond_order": 0.92, "charge": -0.15, "angle_from_the_leaving_atom": 117}]}], "net_reaction": {"about": "That bond's reaction with the neutral reagent, between separate molecules in the continuum with no explicit water, each at 1 mol/L but for water, which is pure. Against eight measured equilibria, ωB97M-V's net reactions are 28 kJ/mol (109%) too favourable for the four in which HF replaces a borate's OH, and 6 (47%) off on average for the rest. Against the NBS tables (Wagman et al., J. Phys. Chem. Ref. Data 11, Suppl. 2, 1982), ωB97M-V in SMD hydrates a lone HF 14 kJ/mol (43%) too weakly, and a water 4 kJ/mol (16%) too strongly, which by itself makes the side with HF too high.", "smiles": "F + O[SiH]([SiH3])[SiH3] >> O[SiH](F)[SiH3] + [SiH4]", "free_energy_at_25_C_kJ_per_mol": {"ωB97M-V": -144.6, "PBE0-D3(BJ)": -120.4, "r²SCAN-D4": -137.8, "LC-ωPBE-D3(BJ)": -129.0, "CCSD(T)": -138.5, "ωB97M-V in C-PCM": -146.0}, "energy_without_thermal_terms_by_ωB97M-V_kJ_per_mol": -139.3}, "other_saddles_or_held_points": {"about": "These are the structures' own B3LYP-D4 energies, with no thermal terms, above the reactants' complex. None is on the paths above.", "list": [{"between": ["the reactants' complex", "intermediate 3"], "is_a_saddle": false, "energy_kJ_per_mol": 63.5, "changing_bonds_ang": ["Si–F 3.27"]}, {"between": ["the products' complex", "an intermediate with the bond broken and a new group on the centre"], "is_a_saddle": true, "energy_kJ_per_mol": 70.0, "changing_bonds_ang": ["Si–H 2.07", "O–H 1.22", "O–H 1.20", "O–H 1.09"]}, {"between": ["an intermediate with the bond broken and a new group on the centre", "a side reaction's product"], "is_a_saddle": true, "energy_kJ_per_mol": 71.9, "changing_bonds_ang": ["O–Si 2.44", "Si–Si 3.57"]}, {"between": ["the products' complex", "an intermediate with the bond broken and a new group on the centre"], "is_a_saddle": true, "energy_kJ_per_mol": 72.7, "changing_bonds_ang": ["O–H 1.04", "Si–H 1.85", "O–H 1.50", "O–H 1.24"]}, {"between": ["intermediate 2", "an intermediate with the bond broken and a new group on the centre"], "is_a_saddle": true, "energy_kJ_per_mol": 80.3, "changing_bonds_ang": ["Si–F 2.31", "F–H 1.26", "O–H 1.11"]}, {"between": ["the reactants' complex", "intermediate 2"], "is_a_saddle": false, "energy_kJ_per_mol": 92.2, "changing_bonds_ang": ["Si–Si 3.82"]}]}, "starts_in_the_search": 8264, "series": ["Si(SiH₃)–SiH₃, with H or OH on the centre, in which what changes is the number of OH groups on the centre", "SiH(SiH₃)(OH)–SiH₃ with each etchant"], "structures_ang": {"the separate cluster": ["O -0.884 -1.201 -1.616", "Si -0.354 0.138 -0.758", "Si -1.498 0.364 1.288", "Si 1.972 0.069 -0.392", "H -0.777 -2.074 -1.207", "H -0.682 1.289 -1.640", "H -1.045 1.600 1.982", "H -2.969 0.446 1.080", "H -1.213 -0.800 2.169", "H 2.719 -0.046 -1.674", "H 2.406 1.311 0.303", "H 2.326 -1.096 0.463"], "the reactants' complex": ["O -0.318 -0.364 -0.025", "Si -0.482 -0.902 1.547", "Si 1.486 -1.970 2.274", "Si -1.022 0.890 2.974", "F 1.215 1.776 -3.227", "F -0.591 0.522 -3.860", "O -0.072 -1.798 -2.458", "O -2.253 0.894 -1.691", "O 1.546 1.412 -0.603", "H -1.739 0.800 -2.521", "H -1.601 -1.879 1.523", "H 2.621 -1.007 2.274", "H 1.307 -2.484 3.659", "H 1.841 -3.110 1.386", "H -1.180 0.409 4.373", "H 0.066 1.905 2.948", "H -2.286 1.553 2.555", "H 0.342 1.175 -3.550", "H 0.395 0.317 -0.218", "H -0.258 -1.033 -3.043", "H -0.153 -1.416 -1.561", "H -1.681 0.455 -1.028", "H 1.372 2.257 -0.161", "H 1.445 1.597 -1.569"], "saddle 1": ["O 0.420 0.899 -0.007", "Si 0.283 -0.289 -1.193", "Si -1.756 -0.482 -2.338", "Si 1.688 0.780 -2.806", "F -0.972 -1.304 0.257", "F -1.264 -0.142 3.835", "O -1.544 1.562 1.782", "O 2.198 0.123 1.950", "O 0.102 -1.499 2.490", "H -0.330 1.008 0.632", "H 1.074 -1.533 -0.989", "H -2.206 -1.895 -2.474", "H -1.703 0.082 -3.720", "H -2.822 0.268 -1.615", "H 1.864 -0.061 -4.034", "H 1.154 2.090 -3.298", "H 3.076 1.075 -2.327", "H -0.586 -0.826 3.204", "H -1.516 0.970 2.571", "H -2.429 1.436 1.406", "H 2.975 -0.297 1.548", "H 1.684 0.493 1.192", "H 0.954 -0.997 2.371", "H -0.345 -1.462 1.565"], "intermediate 1": ["O 1.587 -1.126 -0.200", "Si 0.113 -0.595 0.764", "Si 0.028 -2.553 2.057", "Si -1.320 -0.450 -1.101", "F -1.344 -0.007 1.807", "F 1.507 -3.057 -1.577", "O -1.377 2.634 1.368", "O 0.177 2.945 -0.907", "O 2.252 1.222 -1.521", "H 1.925 -0.363 -0.727", "H 0.838 0.602 1.262", "H 1.024 -3.594 1.673", "H -1.320 -3.184 1.965", "H 0.253 -2.248 3.500", "H -0.598 -0.335 -2.400", "H -2.150 -1.689 -1.195", "H -2.283 0.685 -1.031", "H 1.541 -2.187 -0.966", "H -2.286 2.914 1.185", "H -1.444 1.671 1.577", "H -0.383 2.813 -0.103", "H -0.451 2.961 -1.645", "H 2.210 1.115 -2.483", "H 1.500 1.827 -1.302"], "saddle 2": ["O 0.281 -0.537 -1.640", "Si 0.522 1.102 -1.568", "Si 1.924 1.918 0.109", "Si -1.505 1.485 0.714", "F 1.480 1.267 -2.926", "F -1.589 -2.792 1.425", "O 0.226 -1.269 1.772", "O 1.963 -2.081 -0.117", "O -2.118 -1.585 -0.998", "H -0.598 -0.916 -1.361", "H -0.656 1.899 -1.981", "H 1.384 3.198 0.639", "H 2.080 0.953 1.225", "H 3.302 2.212 -0.400", "H -1.669 2.981 0.534", "H -2.795 1.029 0.037", "H -1.971 1.364 2.159", "H -0.074 -0.405 1.395", "H 0.952 -1.571 1.158", "H -2.624 -0.795 -0.740", "H 1.457 -1.559 -0.785", "H 2.841 -1.672 -0.088", "H -2.014 -2.088 -0.162", "H -0.797 -2.137 1.599"], "intermediate 2": ["O 0.137 1.259 1.537", "Si -0.794 2.147 0.518", "Si -0.030 2.082 -1.707", "Si -1.942 -1.372 -0.972", "F -0.676 3.715 0.982", "F 0.976 -2.789 2.043", "O 2.468 0.455 0.661", "O -0.855 -1.268 2.115", "O 1.702 -1.905 -0.466", "H 2.233 -0.368 0.157", "H -2.206 1.800 0.771", "H 1.109 3.034 -1.821", "H -1.103 2.519 -2.635", "H 0.443 0.729 -2.083", "H -0.816 -1.791 -1.924", "H -2.294 -0.073 -1.691", "H -3.031 -2.242 -1.589", "H 0.163 -2.110 2.100", "H 2.909 1.038 0.024", "H 1.062 1.003 1.228", "H -1.295 -1.356 1.194", "H -0.487 -0.353 2.084", "H 1.485 -2.334 0.390", "H 0.842 -1.819 -0.917"], "saddle 3": ["O -0.453 0.956 1.686", "Si -1.257 1.793 0.524", "Si -0.041 1.909 -1.486", "Si -1.866 -1.619 -1.444", "F -1.425 3.340 1.039", "F 1.329 -2.791 1.373", "O 2.158 1.051 1.571", "O -0.808 -1.780 1.503", "O 2.614 -1.040 -0.077", "H 2.377 0.325 0.925", "H -2.632 1.262 0.471", "H -0.910 2.357 -2.604", "H 0.565 0.596 -1.817", "H 1.052 2.904 -1.308", "H -0.944 -2.058 -2.568", "H -2.221 -0.236 -1.965", "H -3.126 -2.357 -1.865", "H 0.204 -2.258 1.454", "H 2.486 1.868 1.166", "H 0.556 1.020 1.684", "H -1.200 -1.762 0.467", "H -0.673 -0.821 1.707", "H 2.139 -1.748 0.440", "H 2.077 -0.910 -0.874"], "the products' complex": ["O 0.678 0.021 -1.252", "Si -0.550 1.140 -1.507", "Si -1.704 2.093 0.317", "Si 1.189 -0.276 2.110", "F 0.608 2.441 -1.464", "F -1.796 -0.166 -1.591", "O 0.230 -2.703 -0.897", "O 3.352 0.439 -1.136", "O -2.228 -2.086 0.214", "H -2.163 -1.315 -0.396", "H -0.896 1.475 -2.915", "H -0.794 2.698 1.333", "H -2.578 3.209 -0.162", "H -2.603 1.154 1.047", "H 1.374 -0.379 3.581", "H 1.899 -1.402 1.459", "H 1.745 1.015 1.645", "H -2.099 -1.709 1.098", "H 0.888 -2.980 -0.241", "H -0.259 -0.350 1.806", "H 3.514 0.932 -0.318", "H 0.443 -0.932 -1.170", "H 2.368 0.320 -1.162", "H -0.618 -2.638 -0.398"], "saddle 4": ["O -0.138 -0.156 -0.653", "Si 0.984 1.075 -0.613", "Si 0.513 2.700 1.013", "Si -2.330 2.190 -1.357", "F 2.335 0.265 -0.170", "F 1.355 -0.451 3.186", "O 0.507 -2.618 -1.807", "O 0.795 -3.893 0.603", "O -0.196 -1.617 1.718", "H -1.015 0.305 -0.860", "H 1.284 1.596 -1.966", "H -0.477 2.173 1.984", "H 1.754 3.066 1.753", "H -0.023 3.926 0.369", "H -1.840 3.357 -2.205", "H -3.543 1.821 -2.202", "H -3.057 3.000 -0.292", "H 0.217 -1.737 -1.479", "H -0.232 -2.944 -2.343", "H 0.188 -2.481 1.411", "H 1.741 -4.028 0.761", "H 0.736 -3.519 -0.312", "H -0.280 -1.089 0.891", "H 0.721 -0.941 2.570"], "intermediate 3": ["O 0.229 -1.131 -0.114", "Si 1.874 0.219 0.718", "Si 1.952 -1.535 2.272", "Si 0.137 1.784 0.922", "F -0.475 -0.502 -2.483", "F 3.185 1.164 1.253", "O -2.840 0.022 -1.575", "O 0.810 1.652 -3.180", "O -2.367 -1.214 0.824", "H -0.642 -1.214 0.344", "H 2.378 -0.063 -0.644", "H 0.599 -1.798 2.832", "H 2.432 -2.792 1.636", "H 2.862 -1.231 3.411", "H -0.911 1.280 1.849", "H 0.630 3.082 1.462", "H -0.512 2.058 -0.389", "H 0.313 0.834 -2.901", "H -2.895 0.981 -1.454", "H -1.935 -0.139 -1.972", "H -2.644 -0.770 -0.018", "H 0.584 2.313 -2.509", "H -0.007 -0.899 -1.065", "H -2.756 -2.100 0.781"]}, "run_times": ["search by a learned potential (OrbMol-v2) plus a model of solvation (24 atoms): 680 s on 32 vCPUs (AMD EPYC).", "convergence of saddles, with the descents to their ends, by B3LYP-D4 in C-PCM water, in PySCF, 11 runs (24 atoms): 220 to 1,468 s each on 8 vCPUs (AMD EPYC, Intel Xeon).", "relaxation of the lowest candidates by B3LYP-D4 in C-PCM water, in PySCF, 6 runs (24 atoms): 30 to 606 s each on 8 vCPUs (AMD EPYC).", "vibrations by B3LYP-D4 in C-PCM water, in PySCF, 9 runs (24 atoms): 352 to 696 s each on 16 vCPUs (AMD EPYC, Intel Xeon).", "search by a learned potential (OrbMol-v2) plus a model of solvation, 2 runs (12 atoms): 17 to 333 s each on 16 vCPUs (AMD EPYC).", "relaxation of the lowest candidates by B3LYP-D4 in C-PCM water, in PySCF, 5 runs (2 to 12 atoms): 12 to 125 s each on 4 vCPUs (AMD EPYC).", "vibrations by B3LYP-D4 in C-PCM water, in PySCF, 5 runs (2 to 12 atoms): 7 to 205 s each on 4 vCPUs (AMD EPYC).", "search by a learned potential (OrbMol-v2) plus a model of solvation, 3 runs (2 to 9 atoms): 11 to 238 s each on 4 vCPUs (AMD EPYC).", "def2-TZVPD single points in PySCF, in four functionals in SMD water, and in ωB97M-V also in C-PCM and a vacuum, 14 runs (2 to 24 atoms): 11 to 708 s each on 4 vCPUs (AMD EPYC, Intel Xeon)."]}